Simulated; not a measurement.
{"what": "Modifying a surface, as before an etch: added F, on bare HfN(100)", "coverage": "2 F atoms in the cell, which is 2.5 per nm², or 1/4 for each (1×1) cell of the unreconstructed face", "series": "The coverage changes, through 1, 2, 4, 6, 8, 12, 16 and 24 in the cell.", "method": "Plane-wave PAW DFT in our DFT code, with a smooth cutoff centred on 570 eV, a shifted 4×4 mesh, a dipole correction, and Gaussian smearing of 0.2 eV, extrapolated to zero. Slabs and gases were relaxed in r²SCAN+rVV10. RPBE and rev-vdW-DF2 are single points on the r²SCAN+rVV10 structures and lattice, and of those only rev-vdW-DF2 has dispersion. The cell keeps the untreated lattice, so a modified layer can be strained. Energies have no zero-point, thermal or spin–orbit terms, and none is a barrier. Each slab's energy had a search for lower electronic states, spin-polarised ones included. Each gas is the lowest of a few shapes, in each functional's own lowest spin, which needn't be the measured ground state.", "starting_surface": "Hf₃₂N₃₂, over 81.5 Å². The slab was cut from the bulk crystal, with 4 atomic layers. The lowest 2 are held at the bulk's places.", "search": "Basin hopping with short anneals, on the learned potentials PET-MAD-XS and PET-MAD-S (1.6), which have no spin, tried 6,476 structures, with the added atoms on the surface, in its bonds and beneath it. The lowest structures with other added elements were also tried here, first on a learned potential. The structure shown was missed by this coverage's own search, and made from the lowest with another element in the added one's place. The surface's own atoms could move, but none was added or lost. A structure didn't count if a molecule had come off, if two like added atoms had bonded, if one lay among the held atoms, or if it stood over 6 Å above the starting top. DFT calculated 3 of them and relaxed 3, with PET-MAD-S choosing the optimiser's steps. DFT ranked them without spin, apart from the few that had a search for lower states. The lowest in this cell needn't be the real surface's form, nor one that it can reach.", "known_errors": "This surface's values haven't been checked against measurements. On elemental metals, r²SCAN+rVV10 overbound 14 measured adatoms by a mean 12% of their bonds (0.41 eV), and RPBE erred by 5%. Against nine measured enthalpies of reactions among main-group gases, the bare electronic energies were off by a mean 2% (0.16 eV) in r²SCAN+rVV10, 8% in RPBE, 5% in rev-vdW-DF2 and 2% in HSE06. Against four of tungsten's fluorides, which also lack spin–orbit coupling, r²SCAN+rVV10 overbound by a mean 7% (0.9 eV). Removal energies haven't been checked against measurements, and aren't etch rates. They can jump by several eV between coverages, with how well the hole heals. Of about 1,600 whose remaining atoms another calculation also reached, a fifth were over 10% lower with the rest in its lowest known form. RPBE's removal energies can be far below the others'. In one test each on Si, TiN and HfO₂, relaxing the slabs in RPBE at its own volume raised them by 1, 5 and 19% (up to 0.65 eV), which closed under a fifth of that difference. A second search, twice as hard and from another seed, ended over 0.05 eV a cell above or below the first in 3 of 78 plain overlayers, and in 33 of 76 rebuilt layers. Those 33 differed by a median 3% of the mean reaction energy (0.04 eV), and four by over 10%. On the same structures and one k-point, VASP differed from our DFT code by a mean 0.7% in both 173 reaction energies (0.01 eV) and 100 removal energies (0.03 eV).", "lowest_structure_in_r²SCAN+rVV10": "The added atoms lie on the surface, and break none of its back bonds.", "reaction_energies_eV (negative is downhill)": [{"reaction": "1/2 F₂(g) → F(surface)", "mean_from_the_starting_surface": {"r²SCAN+rVV10": -5.55, "RPBE": -4.99, "rev-vdW-DF2": -5.16}, "methods_on_its_sign": "they agree", "mean_from_1_to_2_in_the_cell": {"r²SCAN+rVV10": -5.54, "RPBE": -4.97, "rev-vdW-DF2": -5.15}}, {"reaction": "F(g) → F(surface)", "mean_from_the_starting_surface": {"r²SCAN+rVV10": -6.41, "RPBE": -5.97, "rev-vdW-DF2": -6.33}, "methods_on_its_sign": "they agree"}, {"reaction": "HF(g) → F(surface) + 1/2 H₂(g)", "mean_from_the_starting_surface": {"r²SCAN+rVV10": -2.74, "RPBE": -2.29, "rev-vdW-DF2": -2.45}, "methods_on_its_sign": "they agree"}], "taking_off_an_atom": {"about": "The energy to take one atom of the surface into the gas, alone or with ligands from within 5 Å. PET-MAD-S ranked up to 12 unlike atoms that have enough within that reach, mostly with only their own and the nearest others, and DFT relaxed what the easiest of those left behind. That had no further search, so each value is an upper bound on its reaction's energy in this cell. A lone atom was taken from a modified site. Bonds and moves are net changes, since a like atom can drop into the hole. Only these products were tried.", "from_this_surface": [{"leaves_as": "HfF(g)", "its_unpaired_electrons_in_r²SCAN+rVV10": 1, "energy_eV": {"r²SCAN+rVV10": 8.02, "RPBE": 6.59, "rev-vdW-DF2": 7.74}, "methods_on_the_sign": "they agree", "bonds_cut": {"Hf–N": 5}, "its_ligands": "It had 1 of its 1 ligand already.", "atoms_tried": 2, "largest_move_of_the_rest_Å": 0.14}], "from_the_starting_surface": [{"leaves_as": "Hf(g)", "its_unpaired_electrons_in_r²SCAN+rVV10": 2, "energy_eV": {"r²SCAN+rVV10": 8.68, "RPBE": 7.59, "rev-vdW-DF2": 8.72}, "methods_on_the_sign": "they agree", "bonds_cut": {"Hf–N": 5}, "atoms_tried": 1, "largest_move_of_the_rest_Å": 0.16}]}, "the_modified_layer": {"about": "All in r²SCAN+rVV10, as means over each group. For the surface's own atoms, two numbers are the values before and after the modification. Bonds are judged by distance. A back bond joins two of the starting surface's atoms, other than H and terminal groups, and counts as broken once it's 25% longer or another atom has gone into it. ICOHP (more negative for a stronger covalent bond, and not a bond energy) and the bond order ICOBI come from our DFT code's own, still provisional projection, and compare only between bonds of the same elements. Bader's charges are left out where their basins are in doubt. Löwdin's depend on the projection, and show only trends.", "added_atoms": [{"atoms": "2 F, bonded to 1 Hf", "height_over_those_Å": 1.93, "Bader_charge_e": -0.74, "Löwdin_charge_e": -0.46, "F–Hf": {"length_Å": 1.928, "ICOHP_eV": -7.0, "ICOBI": 0.8}}], "lowest_and_highest_added_atom_over_the_starting_top_Å": [2.06, 2.06], "mean_distance_to_the_nearest_like_added_atom_Å": {"F": 4.51}, "the_surface's_atoms": [{"atoms": "2 Hf, bonded to 1 F of the added atoms", "rise_Å": 0.29, "Bader_charge_e": [2.04, 2.41], "change_of_Löwdin_charge_e": 0.32, "back_bonds_an_atom": {"before": 5.0, "kept": 5.0}, "kept_back_bonds": {"to": "N", "length_Å": [2.238, 2.289], "ICOHP_eV": [-4.09, -3.65], "ICOBI": [0.586, 0.501]}}], "broken_back_bonds_in_the_cell": 0}, "levels_eV": {"work_function_before_and_after": {"r²SCAN+rVV10": [2.45, 3.66], "RPBE": [2.22, 3.51], "rev-vdW-DF2": [2.84, 4.01]}, "its_change": {"r²SCAN+rVV10": 1.21, "RPBE": 1.29, "rev-vdW-DF2": 1.18}}, "other_structures": {"others_that_r²SCAN+rVV10_relaxed_to_within_0.01_to_0.2_eV_a_cell": 2}, "structure": {"about": "Relaxed in r²SCAN+rVV10, in Cartesian Å, and without its 32 deepest atoms.", "cell": [[9.03, 0.0, 0.0], [0.0, 9.03, 0.0], [0.0, 0.0, 26.0]], "added": ["F 9.03 9.03 10.91", "F 0.00 4.52 10.91"], "others": ["Hf 9.03 9.03 8.98", "Hf 0.00 4.52 8.98", "N 4.51 6.77 8.86", "N 4.51 2.26 8.85", "N 2.26 4.51 8.78", "N 6.77 4.51 8.78", "N 2.26 0.00 8.78", "N 6.77 0.00 8.78", "N 0.00 6.77 8.74", "N 0.00 2.26 8.74", "Hf 4.52 9.03 8.68", "Hf 4.51 4.52 8.68", "Hf 2.28 2.26 8.68", "Hf 6.74 2.26 8.67", "Hf 2.29 6.77 8.67", "Hf 6.74 6.77 8.67", "N 0.00 0.00 6.60", "N 0.00 4.51 6.60", "N 4.51 0.00 6.55", "N 4.51 4.51 6.55", "N 2.25 2.26 6.55", "N 6.78 2.26 6.55", "N 2.25 6.77 6.55", "N 6.78 6.77 6.55", "Hf 4.51 6.77 6.52", "Hf 4.51 2.26 6.51", "Hf 0.00 2.26 6.50", "Hf 0.00 6.77 6.50", "Hf 6.80 4.51 6.49", "Hf 6.80 0.00 6.49", "Hf 2.23 4.51 6.49", "Hf 2.23 0.00 6.49"]}, "run_times": ["r²SCAN+rVV10 relaxation of the starting surface in our DFT code, with other functionals' single points (64 atoms): 7,246 s on 16 vCPUs (Intel Xeon).", "r²SCAN+rVV10 relaxations of a gas in our DFT code, with other functionals' single points, 6 runs (1 to 2 atoms): 29 to 2,175 s each on 8 vCPUs (AMD EPYC, AMD EPYC 9755, Intel Xeon).", "relaxations with the treatment undone, on the learned potential PET-MAD-S (1.6): 21 s on 32 vCPUs (AMD EPYC 9755).", "r²SCAN+rVV10 relaxations of the surfaces that products leave behind, in our DFT code, with other functionals' single points, 3 runs (63 to 64 atoms): 1,274 to 2,125 s each on 32 vCPUs (AMD EPYC, AMD EPYC 9755).", "basin hopping on the learned potentials PET-MAD-XS and PET-MAD-S (1.6), 2 runs (66 atoms): 600 to 672 s each on 16 vCPUs (AMD EPYC).", "r²SCAN+rVV10 relaxations of a coverage's candidates in our DFT code, with other functionals' single points, 2 runs (66 atoms): 2,063 to 3,531 s each on 32 vCPUs (AMD EPYC 9755).", "relaxations with a learned potential, and not DFT, 3 runs (66 atoms): 1 s each on one shared H100."]}